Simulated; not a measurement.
{"formula": "SnW(PO4)2", "space_group": "C2/m", "property": "orbital make-up of the electronic states", "method": {"name": "r²SCAN+U (U = 3 eV on W), with Löwdin's projections of the states", "program": "our DFT code", "known_error": "In our tests on eleven compounds of Cr to Ni, VASP's U, which acts on other orbitals than our DFT code's, gave the d states 1 to 9 points more of the valence edge, in one made the lowest empty state another band's, and moved the d states' centre up by up to 0.4 eV and the anion's p down by up to 0.6 in the five where those were compared, while another choice of orbitals often changes a share by 10 to 60% of itself."}, "notes": ["Our DFT code projects the states on free atoms' orbitals, made orthogonal by Löwdin's method, and our own script averages over energy, so counts and shares are approximate.", "A shell's centre is the mean energy of the middle 80% of its filled states, over all its element's atoms, and its marks are the means around their 10% and 90% points. Its count includes its share of the bonds, so a formally empty shell has one too.", "What a shell has below the lowest energy that is counted, as in the 2s bands of N, O and F, is left out, so its count can be short.", "Energies are from the valence-band top, and states are counted down to −12 eV, or −17 for Sn 5s. A shell may have gaps between its marks, so its centre is a mean and needn't be a level. Weight in a distant band can pull a mark far out, and the centre too.", "The U lowers the filled states of the shell that it acts on and raises the empty ones, so these figures depend on its size.", "The shares of the highest filled and the lowest empty state are means over any states that are degenerate with them. Those within 0.3 eV can differ, since a flatter band nearby can outweigh that state.", "The rest of the states lies in shells that aren't named, such as most elements' outer s, or in no orbital, as between the atoms. Most metals' empty p shells aren't projected on, so their neighbours' counts and shares take in part of that weight.", "These states are calculated without spin–orbit coupling, which would split Sn 5p and W 5d.", "The remaining notes are on the crystal's structure and ground state.", "The gap in r²SCAN+U may be too narrow, but a U on Mo or W can also open a gap in a crystal that is really a metal.", "The magnetic orders were compared without spin–orbit coupling, which is strong on W, and can change which is lowest.", "r²SCAN+U can choose the wrong magnetic order, or give one to a crystal that really has none."], "caution": "The crystal's structure or ground state is in some doubt; see the notes after the results.", "structure": {"cell": {"a": 8.071, "b": 5.328, "c": 7.459, "beta": 92.21}, "sites": [["Sn", "2a", 0, 0, 0], ["W", "2c", 0, 0, 0.5], ["P", "4i", 0.364, 0, 0.7217], ["O", "4i", 0.24, 0, 0.5588], ["O", "4i", 0.2903, 0, 0.9039], ["O", "8j", 0.0269, 0.2614, 0.2983]], "relaxed_in": "r²SCAN+U (U = 3 eV on W)", "starting_structure": "a calculated one from the Alexandria database"}, "values": {"filled_shells": {"Sn 5s": {"electrons_per_atom": 1.9, "centre_eV": -4.32, "lower_mark_eV": -7.9, "upper_mark_eV": -1.2}, "Sn 5p": {"electrons_per_atom": 0.8, "centre_eV": -5.13, "lower_mark_eV": -7.9, "upper_mark_eV": -2.8}, "W 5d": {"electrons_per_atom": 3.5, "centre_eV": -4.11, "lower_mark_eV": -8.8, "upper_mark_eV": -0.2}, "P 3p": {"electrons_per_atom": 1.0, "centre_eV": -6.85, "lower_mark_eV": -8.4, "upper_mark_eV": -3.8}, "O 2p": {"electrons_per_atom": 5.0, "centre_eV": -4.7, "lower_mark_eV": -8.3, "upper_mark_eV": -2.2}}, "shares_within_0.3_eV_of_the_valence_band_top_percent": {"W 5d": 54, "O 2p": 39, "Sn 5s": 2, "P 3p": 1, "Sn 5p": 1, "the rest": 4}, "shares_within_0.3_eV_of_the_conduction_band_bottom_percent": {"W 5d": 75, "O 2p": 19, "P 3p": 2, "Sn 5p": 1, "the rest": 3}, "shares_of_the_highest_filled_state_percent": {"W 5d": 52, "O 2p": 42, "Sn 5s": 2, "P 3p": 1, "the rest": 3}, "shares_of_the_lowest_empty_state_percent": {"W 5d": 76, "O 2p": 17, "P 3p": 3, "Sn 5p": 1, "the rest": 4}}, "ground_state": {"method": "r²SCAN+U", "program": "our DFT code", "energy_above_hull_meV_per_atom": 39, "magnetic_order": "antiferromagnetic"}, "notes_on_the_results": {"notes": ["The remaining notes are on the crystal's structure and ground state.", "The lowest calculated mixture of competing phases rests on the fitted energy of W, with which that metal's compounds are usually off by 0.1 eV for each of its atoms, and seldom by over 0.3. Alloys and other metal-rich compounds of W are left out in r²SCAN+U, and one of them might lower the mixture.", "The electrons with a U may settle in several states, and this is the lowest that a search found in this cell."]}, "run_times": {"this_property": ["Our DFT code, r²SCAN+U single point with density of states (24 atoms, 96 k-points, 768-point k-mesh for the density of states, spin-polarised): 2.0 min on 16 vCPUs (AMD EPYC)."]}}